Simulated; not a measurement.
{"formula": "LiBeBr3", "space_group": "P2_1/m", "property": "refractive index and optical absorption", "method": {"name": "r²SCAN+rVV10 by independent particles, moved to HSE06's gap, without excitons, local fields, phonons or spin–orbit coupling", "program": "dft", "known_error": "In our tests on 54 crystals with direct gaps over 1.2 eV, it missed the refractive index measured below the gap by 3% on average, while Abbe numbers were about a quarter too high, and absorption near the edge was often only half the measured."}, "notes": ["Local fields would lower the index and the absorption most for light polarised perpendicular to its layers. In our tests on four layered semiconductors, that index less the one within the layers was 0.2 to 0.6 too high, so a large birefringence may be half the real one, and a small one many times too small or of the wrong sign.", "The onsets rest on HSE06's gap, which is too narrow in such halides, and leave out excitons, which lower a real edge and so take back part of that error. In our tests on five, that gap lay from 1.5 eV under the measured edge of absorption to 0.3 above it.", "The remaining notes are on the crystal's structure and ground state.", "The gap of a halide in r²SCAN+rVV10 is typically 25 to 35% too narrow, by our tests."], "caution": "Some of these results are doubtful; see the notes after them.", "structure": {"cell": {"a": 7.2, "b": 3.667, "c": 9.161, "beta": 99.63}, "sites": [["Li", "2e", 0.1812, 0.25, 0.1471], ["Be", "2e", 0.2972, 0.25, 0.7003], ["Br", "2e", 0.0837, 0.25, 0.8465], ["Br", "2e", 0.5727, 0.25, 0.8326], ["Br", "2e", 0.7452, 0.25, 0.443]], "relaxed_in": "r²SCAN+rVV10", "starting_structure": "a calculated one from the Alexandria database"}, "values": {"refractive_index_at_long_wavelengths": 1.81, "electronic_permittivity": 3.27, "refractive_index_at_589_nm": 1.84, "refractive_index_at_589_nm_by_polarisation": {"nearly perpendicular to the ab plane": 1.82, "at 4° from a": 1.84, "along b": 1.85}, "birefringence_at_long_wavelengths": 0.023, "birefringence_at_589_nm": 0.025, "abbe_number": 40, "onset_of_direct_absorption_at_1_per_μm_eV": 6.08, "onset_above_band_gap_eV": 0.21, "onset_of_direct_absorption_at_10_per_μm_eV": 6.81, "direct_absorption_at_589_nm_per_μm": 0, "efficiency_of_an_ideal_solar_cell_0.5_μm_thick_by_direct_absorption_percent": 0.0}, "ground_state": {"method": "r²SCAN+rVV10", "program": "dft", "energy_above_hull_meV_per_atom": 45, "magnetic_order": "none"}, "notes_on_the_results": {"notes": ["Every transition is moved up by 0.58 eV, which makes the least direct gap 5.93 eV, as in HSE06. The band gap in HSE06 is 5.87 eV, and without phonons nothing is absorbed between the two.", "The transition across r²SCAN+rVV10's least direct gap, at Γ, is weak: its Kane energy 2|p|²/m is 0.09 eV, as a mean over polarisations. The first transition at that point whose mean Kane energy is 1 eV or more lies 0.14 eV higher.", "Some polarisation reaches 1 per μm at 6.06 eV, and at 6.21 eV all of them do, a spread of 0.15 eV. The first polarisation lies along b and the last at 12° from a, 90° apart.", "Up to 13 eV, the mean ε₂, smoothed by 0.1 eV, has peaks of 6.5 at 8.2 eV and 6.7 at 9.6 eV.", "Spin–orbit coupling, which is left out, narrows the band gap by 0.08 eV, and may move the onsets by as much.", "The remaining notes are on the crystal's structure and ground state.", "The crystal's relaxation moved far from the starting structure."]}, "run_times": {"this_property": ["HSE06 single point with band energies (10 atoms, 30 k-points, bands at 6 k-points): 20 s on 16 vCPUs (Intel Xeon).", "r²SCAN+rVV10 single point with independent-particle optics (10 atoms, 72 k-points, 71 bands, k·p interpolation between the k-points): 69 s on 4 vCPUs (Intel Xeon).", "r²SCAN+rVV10 single point with independent-particle optics (10 atoms, 72 k-points, 1 k-point for the optics, 26 empty bands): 27 s on 4 vCPUs (Intel Xeon).", "Together these used 12 vCPU-minutes."]}}